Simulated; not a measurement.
{"formula": "AcH2F6", "space_group": "C2/m", "property": "electric field gradients and quadrupole couplings", "method": {"name": "r²SCAN", "program": "dft", "known_error": "In our tests on 74 crystals, none a known magnet or with a U, 83 quadrupole couplings lay typically 10% from the measured ones, but small ones can be far off, and in four salts with nearly degenerate d orbitals Fe's Mössbauer splittings were mostly 1.6 to 3 times too large."}, "notes": ["The gradients are for atoms at rest. Vzz is the tensor's principal value of largest size. A coupling is the size of eQVzz/h, for the isotope's tabulated quadrupole moment Q (Stone, IAEA, INDC(NDS)-0833, 2021). A site's number counts its element's sites in the structure's order.", "We haven't compared a gradient at Ac with measurement, so the known error doesn't cover it.", "The gradients are those of the magnetic state, whose order, uneven filling of the orbitals or slight distortion can give a site a gradient or an asymmetry that the structure's symmetry forbids. Where it makes a site's atoms differ, the largest is given. An NQR line leaves out the hyperfine field of that order, which would split it.", "Our tests had no ²H.", "The values leave out spin–orbit coupling.", "The remaining notes are on the crystal's structure and ground state.", "Where the moments lie on non-metals, the gap in r²SCAN can be far narrower than a hybrid functional's.", "r²SCAN can choose the wrong magnetic order, or give one to a crystal that really has none."], "caution": "The crystal's structure or ground state is in some doubt; see the notes after the results.", "structure": {"cell": {"a": 11.387, "b": 4.494, "c": 4.905, "beta": 115.19}, "sites": [["Ac", "2a", 0, 0, 0], ["H", "4i", 0.3201, 0, 0.1827], ["F", "4i", 0.0937, 0, 0.5803], ["F", "4i", 0.2463, 0, 0.2508], ["F", "4i", 0.413, 0, 0.0969]], "relaxed_in": "r²SCAN", "starting_structure": "a calculated one from the Alexandria database"}, "values": {"sites": {"Ac": {"Vzz_1e21_V_per_m2": -12.5, "asymmetry": 0.76}, "H": {"Vzz_1e21_V_per_m2": 1.56, "asymmetry": 0.01, "Vzz_axis": "towards a neighbouring F", "isotope": "2H", "quadrupole_coupling_size_MHz": 0.108, "highest_NQR_line_MHz": 0.081}, "F1": {"Vzz_1e21_V_per_m2": 24.1, "asymmetry": 0.29}, "F2": {"Vzz_1e21_V_per_m2": 16.1, "asymmetry": 0.12}, "F3": {"Vzz_1e21_V_per_m2": 5.48, "asymmetry": 0.72}}}, "ground_state": {"method": "r²SCAN", "program": "dft", "energy_above_hull_meV_per_atom": 88, "magnetic_order": "ferromagnetic", "kind_of_order_is_decided_in_this_method": false}, "notes_on_the_results": {"notes": ["The remaining notes are on the crystal's structure and ground state.", "The magnetic order is undecided, since the lowest states are too close to rank with confidence.", "The gap depends on the order: in r²SCAN and on the same k-points, another state, with opposed spins and no net moment, has a gap that is 0.14 eV wider."]}, "run_times": {"this_property": ["r²SCAN single point with electric field gradients (9 atoms, 384 k-points, spin-polarised): 20 s on 16 vCPUs (Intel Xeon)."]}}